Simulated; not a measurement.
{"formula": "Ga4TiO8", "space_group": "C2/m", "property": "point defect", "of": {"defect": "O vacancy", "site": ["O", "4i", 0.1657, 0, 0.2202]}, "method": {"name": "HSE06 supercell at one k-point, with the atoms held where r²SCAN left them after a search in PBEsol, and corrected for its size", "program": "VASP 6.6.1, with our DFT code for the band gap and the permittivities, and pydefect 0.10.1 for the correction", "known_error": "Seven anion vacancies' levels were 0.5 eV from measured ones on average."}, "notes": ["In such a compound of Ti, HSE06's gap may be too wide as well as too narrow, and the levels' depths err with it.", "The remaining notes are on the crystal's structure and ground state.", "The gap in r²SCAN is typically 20 to 30% too narrow, by our tests."], "caution": "Some of these results are doubtful; see the notes after them.", "values": {"host_band_gap_eV": 4.26, "stable_charges": [2, 0], "further_charges_may_be_stable": true, "transition_levels": [{"charges": "+2/0", "above_valence_band_eV": 3.67, "below_conduction_band_eV": 0.59}]}, "structure": {"cell": {"a": 12.234, "b": 3.023, "c": 9.495, "beta": 124.29}, "sites": [["Ga", "4i", 0.2402, 0, 0.6362], ["Ga", "4i", 0.4642, 0, 0.2877], ["Ti", "2a", 0, 0, 0], ["O", "4i", 0.1076, 0, 0.6891], ["O", "4i", 0.1657, 0, 0.2202], ["O", "4i", 0.3547, 0, 0.5406], ["O", "4i", 0.4428, 0, 0.0794]], "relaxed_in": "r²SCAN", "starting_structure": "a calculated one from the Materials Project"}, "ground_state": {"method": "r²SCAN", "program": "our DFT code", "energy_above_hull_meV_per_atom": 5, "magnetic_order": "none"}, "notes_on_the_results": {"notes": ["Charges from +2 to 0 were calculated, in a supercell of 65 atoms whose images lie 9.5 Å apart. There, at one mean-value k-point, away from Γ, VASP relaxed nine defect structures with PBEsol, and then, with r²SCAN, the best at each charge that the defect held. A relaxation stops, often at its first step in the second functional, once it is predicted to gain under 4 meV more in the first or 8 meV in the second, and that gain is counted. One that runs out of steps may have up to 50 meV left. The size correction (after Kumagai and Oba) uses a static permittivity of 10 to 79 by axis. Of three sites it is on the one that is lowest at a charge of +2, by 0.19 and 0.21 eV in PBEsol. Its other charges were started only there, and on another site its levels may differ. Of the four sites that O has, only three were calculated.", "VASP then ran HSE06 on four of the defect's structures and on the perfect cell, with the atoms held. Those are the states that were stable in r²SCAN or might become so, and the hybrid hasn't tested any other charge. The valence-band top is the perfect cell's highest level, moved by r²SCAN's step from its k-point to the true top, and the gap of 4.3 eV is HSE06's by our DFT code.", "As the Fermi level rises through the gap, the defect's charge goes from +2 to 0. (+2/0) lies 3.67 eV above the valence-band top and 0.59 eV below the conduction-band bottom. It takes more than one electron at once (negative U), and there the charge +1 lies 0.11 eV higher. No negative state was found to be stable in the gap.", "Counting from the valence-band top, the study from r²SCAN's energies, in the same gap, has (+2/0) at 3.55 eV.", "At a charge of +2, its 2 nearest Ga (at first 1.92 Å away) move about 0.3 Å outwards, and its nearest Ti (at first 1.92 Å away) moves about 0.3 Å outwards. At a charge of 0, its 2 nearest Ga (at first 1.92 Å away) move about 0.25 Å inwards, and its nearest Ti (at first 1.92 Å away) moves about 0.15 Å outwards.", "No run was made at a negative charge, since the search stops where PBEsol shows no level of the defect's own for more electrons, so such a state isn't ruled out."]}, "run_times": {"this_property": ["Our DFT code, r²SCAN single point (13 atoms, 81 k-points): 9 s on 4 vCPUs (AMD EPYC).", "Our DFT code, HSE06 single point with band energies (13 atoms, 81 k-points, bands at 1 k-point): 51 s on 16 vCPUs (AMD EPYC).", "Our DFT code, r²SCAN single point with band energies (13 atoms, 135 k-points, bands at 4 k-points): 10 s on 4 vCPUs (AMD EPYC).", "Our DFT code, r²SCAN DFPT Γ-point phonons, permittivity and Born charges with their ground state (13 atoms, 81 k-points, further k-points of its own for the field's response): 31 s on 16 vCPUs (AMD EPYC).", "Our DFT code, r²SCAN DFPT Γ-point phonons with their ground state (13 atoms, 240 k-points): 30 s on 16 vCPUs (AMD EPYC).", "pydefect, finite-size charge corrections, 14 runs: 2 to 4 s each on 4 vCPUs (AMD EPYC), summing to 37 s.", "Its runs, timed or not, include those on the perfect crystal, and the semilocal search for the defect's structures."]}}